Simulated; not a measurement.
{"formula": "SrTaO2N", "space_group": "Ima2", "property": "dielectric response", "method": {"name": "r²SCAN perturbation theory, at 0 K", "program": "dft", "known_error": "In our tests against measurements, in r²SCAN, electronic permittivities over 5, in transition metals' compounds, were typically 16% too high (12 crystals)."}, "notes": ["In our tests on crystals that have gaps under 1.5 eV and no Pb or Bi, the electronic permittivity was up to 40% off.", "The indices and the reflectance, at normal incidence, hold well below the gap and above the vibrations, and the polarisability is by Clausius and Mossotti's relation. A single permittivity is a mean over directions, and the single index and the reflectance follow from the mean electronic permittivity. The principal indices are listed lowest first, and the birefringence is their spread.", "Tensors have x along a and y in the plane of a and b, and a Born tensor is that of the atom at its site's listed position, with a row for each direction of the field. An element's sites are numbered in the structure's order.", "The listed frequencies are harmonic, at Γ and transverse, with each degenerate set given once, and a negative one is imaginary. Stability away from Γ wasn't calculated.", "The values leave out spin–orbit coupling.", "The remaining notes are on the crystal's structure and ground state.", "The gap in r²SCAN is typically 20 to 30% too narrow, by our tests.", "With spin–orbit coupling a gap in r²SCAN is usually too narrow, so it needn't be nearer the real one than the gap without."], "caution": "Some of these results are doubtful; see the notes after them.", "structure": {"cell": {"a": 5.714, "b": 5.743, "c": 7.978}, "sites": [["Sr", "4b", 0.25, 0.2473, 0], ["Ta", "4b", 0.25, 0.7335, 0.2466], ["O", "4a", 0, 0, 0.2096], ["O", "4b", 0.25, 0.6975, 0.9895], ["N", "4a", 0, 0, 0.7644]], "relaxed_in": "r²SCAN", "starting_structure": "a calculated one from the Alexandria database"}, "values": {"static_permittivity": null, "electronic_permittivity": 6.77, "ionic_permittivity": null, "refractive_index": 2.6, "principal_refractive_indices": [2.303, 2.533, 2.933], "birefringence": 0.629, "reflectance_below_the_gap": 0.198, "electronic_polarisability_Å3_per_formula_unit": 10.3, "static_permittivity_tensor": null, "electronic_permittivity_tensor": [[8.6, 0, 0], [0, 6.42, 0], [0, 0, 5.3]], "born_charges_e": [{"site": "Sr", "mean": 2.47, "tensor": [[2.38, 0, 0], [0, 2.45, 0.09], [0, 0.05, 2.58]]}, {"site": "Ta", "mean": 8.46, "tensor": [[10.25, 0, 0], [0, 8.21, -0.57], [0, 0.43, 6.92]]}, {"site": "O1", "mean": -3.24, "tensor": [[-3.52, 1.18, 0], [1.82, -4.23, 0], [0, 0, -1.96]]}, {"site": "O2", "mean": -3.22, "tensor": [[-2.04, 0, 0], [0, -2.18, 1.21], [0, 0.44, -5.44]]}, {"site": "N", "mean": -4.47, "tensor": [[-7.06, 3.89, 0], [2.33, -4.26, 0], [0, 0, -2.1]]}], "infrared_active_frequencies_cm-1": [-125, 120, 129, 129, 131, 149, 150, 171, 178, 204, 248, 254, 262, 305, 445, 471, 480, 529, 587, 611, 627, 983], "permittivity_that_each_adds": null, "other_optical_frequencies_cm-1": [58, 136, 238, 255, 437], "highest_polar_longitudinal_frequency_cm-1": 1015}, "ground_state": {"method": "r²SCAN", "program": "dft", "energy_above_hull_meV_per_atom": 0, "magnetic_order": "none"}, "notes_on_the_results": {"notes": ["The least direct gap is only 1.29 eV in r²SCAN, whose gaps are usually too narrow, so the electronic permittivity and the figures that grow with it may be too large. In our tests r²SCAN's ε∞ was 7% above measurement in GaAs, but 29% in Cu₂O, whose band edge has d states.", "The static permittivity is too unsure to count as a result. A vibration at Γ is imaginary, at 125i cm⁻¹, so in r²SCAN the crystal would distort, unless zero-point motion or heat holds it. The ions' response holds only at a minimum. Moving the atoms along the vibration at 125i cm⁻¹ would lower the space group to Cc. From the electrons and the real vibrations alone, the static permittivity would be 19.6 along a, 73.3 along b and 54.1 along c, with a mean of 49.0. That leaves out a polar vibration that came out imaginary or at zero, so a real crystal's value may be far higher for a field along that vibration's dipole.", "The lowest optical vibration's kinetic energy is 58% O, 21% N and 21% Ta, and the highest one's 71% N and 28% O.", "By site, the lowest vibration's kinetic energy is 36% O1, 22% O2, 21% N and 21% Ta."]}, "run_times": {"this_property": ["r²SCAN DFPT Γ-point phonons, permittivity and Born charges with their ground state (10 atoms, 192 k-points, 9×9×9 k-mesh for the density and further k-points of its own for the field's response): 76 s on 16 vCPUs (Intel Xeon)."]}}